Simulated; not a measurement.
{"formula": "LaWON2", "space_group": "P2_1/c", "property": "plasma frequency and Fermi velocity", "method": {"name": "r²SCAN", "program": "The DFT code and BoltzTraP2 26.3.1", "known_error": "In our tests on 28 metals, its plasma frequencies missed the measured ones by 13% in the median and were mostly too high, most of all in the magnets Fe and FeSn, at 1.7 and 2.6 times the measured."}, "notes": ["BoltzTraP2 interpolated the bands from 320 irreducible k-points. The sums over the Fermi surface are at 300 K, without spin–orbit coupling. The plasma frequency is Drude's, unscreened. All electrons are taken to have one mean free path λ, which isn't calculated. Correlations that make electrons heavier are left out."], "values": {"plasma_frequency_eV": 3.87, "rms_fermi_velocity_1e5_m_per_s": 7.56, "resistivity_times_mean_free_path_1e-16_ohm_m2": 25.0, "lowest_plasma_frequency_eV": 3.04, "highest_plasma_frequency_eV": 5.07, "resistivity_times_mean_free_path_along_best_axis_1e-16_ohm_m2": 14.7, "resistivity_times_mean_free_path_along_worst_axis_1e-16_ohm_m2": 39.9}, "structure": {"cell": {"a": 7.936, "b": 7.967, "c": 11.306, "beta": 134.6}, "sites": [["La", "4e", 0.015, 0.2398, 0.0057], ["La", "4e", 0.4847, 0.7428, 0.4929], ["W", "4e", 0.0227, 0.0007, 0.2642], ["W", "4e", 0.494, 0.5022, 0.2357], ["O", "4e", 0.2172, 0.5247, 0.5], ["O", "4e", 0.2955, 0.0171, 0.7955], ["N", "4e", -0.002, 0.7499, 0.231], ["N", "4e", 0.2228, 0.5193, 0.9999], ["N", "4e", 0.2794, 0.0133, 0.2793], ["N", "4e", 0.4903, 0.2488, 0.2275]], "relaxed_in": "r²SCAN", "starting_structure": "a calculated one from the Open Quantum Materials Database"}, "ground_state": {"method": "r²SCAN", "program": "dft", "energy_above_hull_meV_per_atom": 0, "magnetic_order": "none"}, "notes_on_the_results": {"notes": ["The plasma frequency is 5.07 eV along b, 3.18 at 19° from the normal to the bc plane and 3.04 at 19° from c, with a root mean square of 3.87. On their own k-mesh, these sums have 0.13 states per eV and atom at the Fermi level.", "The resistivity times λ is 14.7 × 10⁻¹⁶ Ω m² along b, 36.7 at 19° from the normal to the bc plane and 39.9 at 19° from c, with a harmonic mean of 25.0."]}, "run_times": {"this_property": ["r²SCAN single point with band energies, 5 runs (40 atoms, 96 k-points): from 41 s (bands at 116 k-points) to 1.9 min (bands at 320 k-points) on 16 vCPUs (AMD EPYC), summing to 5.9 min.", "BoltzTraP2, band interpolation and Boltzmann transport, 3 runs (40 atoms): from 4 s (9 bands, 48 irreducible k-points) to 10 s (9 bands, 320 irreducible k-points) on 4 vCPUs (Intel Xeon), summing to 19 s.", "Together these used 95 vCPU-minutes."]}}